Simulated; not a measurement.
{"formula": "Pb6LaO7Br", "space_group": "Cmcm", "property": "one free layer's structure and bands, and the energy to peel it off the crystal", "method": {"name": "r²SCAN+rVV10, with HSE06 for the gap that is marked so", "program": "dft", "known_error": "In our tests its exfoliation energies lay within the wide scatter of measurements for three crystals and 35% under the one measurement for a fourth, the gaps of 11 monolayers were on average a fifth narrower than tunnelling spectra give on a substrate (which itself narrows them), and the ionisation energies of three dichalcogenides were within 0.15 eV of the usual values on a substrate, so that with the narrow gaps their affinities came out 0.4 to 0.6 eV too large, while wide-gap BN's ionisation energy was 1.5 eV too small. Those tests were all without HSE06."}, "notes": ["X lies along the layer's a, and Y along its b.", "The layer's other figures leave out spin–orbit coupling.", "The layer was relaxed with about 14 Å of vacuum between its images, keeping its symmetry, and wasn't tested for distortions or unstable vibrations. Its cell is converged to about 0.3% by its stress, with any steps made between relaxations in fixed cells.", "The space group and the ground state are the bulk crystal's, as are the sizes of the errors in the later notes, though their warnings about the method hold for the layer too.", "The remaining notes are on the crystal's structure and ground state.", "The gap in r²SCAN+rVV10 is typically 20 to 30% too narrow, by our tests.", "With spin–orbit coupling a gap in r²SCAN+rVV10 is usually too narrow, so it needn't be nearer the real one than the gap without."], "caution": "Some of these results are doubtful; see the notes after them.", "values": {"exfoliation_energy_meV_per_Å2": 22.0, "exfoliation_energy_meV_per_atom": 57, "layer_band_gap_eV": 2.65, "layer_gap_is_direct": null, "layer_least_direct_gap_eV": 2.7, "layer_least_direct_gap_at": "Γ", "layer_band_gap_hse06_eV": 3.15, "layer_band_gap_with_spin_orbit_eV": 2.51, "layer_ionisation_energy_eV": 4.58, "layer_electron_affinity_eV": 1.94, "layer_magnetic_order": "none", "layer_thickness_between_outermost_nuclei_Å": 7.49, "layer_strain_when_freed_percent": {"least": -1.7, "greatest": -0.7}, "layer_spacing_in_the_crystal_Å": 7.99, "shortest_contact_between_layers_Å": 3.8}, "structure": {"free_layer": {"layer_group_in_its_standard_setting": "pmma", "cell": {"a": 8.105, "b": 9.428, "gamma": 90.0}, "columns": ["element", "x", "y", "height_Å"], "atoms": [["Pb", 0.0119, 0.0, -3.744], ["Pb", 0.4881, 0.0, -3.744], ["Pb", 0.75, 0.2488, -2.135], ["Pb", 0.75, 0.7512, -2.135], ["Pb", 0.25, 0.2955, -1.694], ["Pb", 0.25, 0.7045, -1.694], ["Pb", 0.75, 0.2955, 1.694], ["Pb", 0.75, 0.7045, 1.694], ["Pb", 0.25, 0.2488, 2.135], ["Pb", 0.25, 0.7512, 2.135], ["Pb", 0.5119, 0.0, 3.744], ["Pb", 0.9881, 0.0, 3.744], ["La", 0.0, 0.0, 0.0], ["La", 0.5, 0.0, 0.0], ["O", 0.75, 0.0, -3.116], ["O", 0.0283, 0.1534, -2.131], ["O", 0.0283, 0.8466, -2.131], ["O", 0.4717, 0.1534, -2.131], ["O", 0.4717, 0.8466, -2.131], ["O", 0.75, 0.1588, -0.139], ["O", 0.75, 0.8412, -0.139], ["O", 0.25, 0.1588, 0.139], ["O", 0.25, 0.8412, 0.139], ["O", 0.5283, 0.1534, 2.131], ["O", 0.5283, 0.8466, 2.131], ["O", 0.9717, 0.1534, 2.131], ["O", 0.9717, 0.8466, 2.131], ["O", 0.25, 0.0, 3.116], ["Br", 0.0, 0.5, 0.0], ["Br", 0.5, 0.5, 0.0]], "relaxed_in": "r²SCAN+rVV10"}, "bulk_crystal": {"cell": {"a": 9.592, "b": 15.97, "c": 8.158}, "sites": [["Pb", "8f", 0, 0.2346, 0.011], ["Pb", "8g", 0.2086, 0.6044, 0.25], ["Pb", "8g", 0.2401, 0.8658, 0.25], ["La", "4a", 0, 0, 0], ["O", "4c", 0, 0.8089, 0.25], ["O", "8g", 0.1548, 0.9913, 0.25], ["O", "16h", 0.1523, 0.1331, 0.0297], ["Br", "4b", 0, 0.5, 0]], "relaxed_in": "r²SCAN+rVV10", "starting_structure": "a measured one from the Crystallography Open Database"}}, "ground_state": {"method": "r²SCAN+rVV10", "program": "dft", "energy_above_hull_meV_per_atom": 0, "magnetic_order": "none"}, "notes_on_the_results": {"notes": ["The layer's gap comes out indirect, with its valence top at Y and its conduction bottom at Γ, but by under 0.1 eV, too little for the method to settle.", "In HSE06, by the DFT code, at the same positions and without spin–orbit coupling, the layer's gap is 3.15 eV, direct or nearly so. The crystal's gap in HSE06 is 2.69 eV.", "In the DFT code's r²SCAN+rVV10, the layer's gap is 2.51 eV with spin–orbit coupling and 2.65 eV without. The edges weren't searched for, so the gap with it may be narrower.", "The shortest contact between the crystal's layers is Pb–Pb, which may be partly a chemical bond, unlike those in the van der Waals crystals of our tests.", "The remaining notes are on the crystal's structure and ground state.", "The ground state's band edges weren't searched for again with spin–orbit coupling, so its gap with that may be too wide."]}, "run_times": {"this_property": ["r²SCAN+rVV10 single point, 13 runs (30 atoms): from 12 s to 20 s (both of those: 36 k-points) on 16 vCPUs (AMD EPYC), summing to 3.2 min.", "r²SCAN+rVV10 relaxation in a fixed cell, 4 runs (30 atoms, 9 k-points, cell with vacuum): from 16 s (7 steps) to 27 s (6 steps) on 16 vCPUs (AMD EPYC), summing to 95 s.", "r²SCAN+rVV10 single point with band energies, 4 runs (30 atoms, cell with vacuum): from 29 s (9 k-points, bands at 20 k-points) to 70 s (9 k-points, bands at 46 k-points) on 16 vCPUs (AMD EPYC), summing to 3.1 min.", "HSE06 single point with band energies, 2 runs (30 atoms): 39 s (3×3×3 k-mesh, bands at 4 k-points) and 45 s (4 k-points, bands at 2 k-points, cell with vacuum) on 32 vCPUs (AMD EPYC).", "r²SCAN+rVV10+SOC single point with band energies (30 atoms, 9 k-points, bands at 11 k-points, cell with vacuum): 64 s on 16 vCPUs (AMD EPYC).", "Together these used 3.1 vCPU-hours."]}}